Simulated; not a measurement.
{"formula": "Ba6Ga3O", "space_group": "P2_1", "property": "Bader charges", "method": {"name": "r²SCAN, with Bader's analysis of the density", "program": "our DFT code", "known_error": "In our tests on over 100 crystals, our DFT code's and VASP's mean charges of an element differed by 0.01 e in the median, and by about 0.3 e at most, in perchlorates, where our DFT code's match a calculation with all the electrons."}, "notes": ["Sites are numbered by element in the order of the structure's list, and are given only where an element's atoms differ by 0.05 e or more.", "A Bader charge is not an oxidation state: in a salt it's usually smaller, and in an alloy it also counts how the atoms share the space.", "Our own script averages the atoms' charges, and gives any maximum of the density on a bond between two like atoms of a non-metal or metalloid to those atoms.", "Electrons between the atoms, as in an electride, count as an atom's unless the density has a maximum there.", "The remaining notes are on the crystal's structure and ground state.", "r²SCAN can give a metal moments that are too large, or that the real one lacks, and can choose the wrong order."], "values": {"mean_charges_e": {"Ba": 1.05, "Ga": -1.62, "O": -1.47}, "charges_of_unlike_sites_e": {"Ba1": 1.16, "Ba2": 1.13, "Ba3": 0.87, "Ba4": 0.96, "Ba5": 1.11, "Ba6": 1.1, "Ga1": -1.28, "Ga2": -1.5, "Ga3": -2.07}, "mean_basin_volumes_Å3": {"Ba": 36.4, "Ga": 51.3, "O": 18.8}}, "structure": {"cell": {"a": 9.709, "b": 7.923, "c": 11.235, "beta": 115.22}, "sites": [["Ba", "2a", 0.0558, 0, 0.0202], ["Ba", "2a", 0.0811, 0.9161, 0.413], ["Ba", "2a", 0.3179, 0.1359, 0.8036], ["Ba", "2a", 0.3212, 0.6545, 0.8292], ["Ba", "2a", 0.3425, 0.6459, 0.2988], ["Ba", "2a", 0.3862, 0.1542, 0.332], ["Ga", "2a", 0.0445, 0.3894, 0.3285], ["Ga", "2a", 0.2702, 0.3968, 0.5394], ["Ga", "2a", 0.3213, 0.3756, 0.05], ["O", "2a", 0.2002, 0.9126, 0.2497]], "relaxed_in": "r²SCAN", "starting_structure": "a calculated one from the Alexandria database"}, "ground_state": {"method": "r²SCAN", "program": "our DFT code", "energy_above_hull_meV_per_atom": 62, "magnetic_order": "ferromagnetic"}, "notes_on_the_results": {"notes": ["The remaining notes are on the crystal's structure and ground state.", "The crystal's relaxation began in space group Cmc2_1 with 20 atoms in the primitive cell, and didn't keep that symmetry."]}, "run_times": {"this_property": ["Our DFT code, r²SCAN single point with Bader charges (40 atoms, 72 k-points, spin-polarised): 11 min on 16 vCPUs (AMD EPYC)."]}}